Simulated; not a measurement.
{"property": "XPS core-level shifts at a defect", "host": "wurtzite ZnO", "formula": "ZnO", "space_group": "P6_3mc", "defect": "In on a site of Zn next to Mg on a site of Zn", "symbol": "In_Zn–Mg_Zn(+1)", "charge": 1, "series": ["Core-level shifts of In in wurtzite ZnO", "Core-level shifts of Mg in wurtzite ZnO", "Core-level shifts of the host's atoms around a guest on a site of Zn next to Mg on a site of Zn in wurtzite ZnO"], "method": "Every value is calculated by DFT, and not measured, in the plane-wave PAW program VASP 6.6.1. The cell has 140 sites, on a lattice from r²SCAN in our DFT code, with one mean-value k-point, a cutoff of 410 eV, a finer grid for the density than usual and the PAW files In_d, Mg_GW, O and Zn. The start is the lowest state of this charge in an earlier search of many sites, shapes and spins, in r²SCAN and HSE06. Its relaxation is in the meta-GGA r²SCAN, as a closed shell. That state's bonds, charges and core levels are used to choose at most three atoms, within 5.5 Å of the defect. On that structure, r²SCAN, the screened hybrid HSE06 and the GGA PBEsol give each one's binding energy as the difference of two total energies (ΔSCF), without and with a whole core hole. Its electron leaves the cell, the valence electrons relax, and the atoms and the other core electrons are held. The hole has no spin, and there is no spin–orbit coupling. Such an energy holds a constant of the PAW file, so only its shift is given, from a reference in the same supercell. Our own code aligns each cell with the perfect one by its far atoms' core levels, and takes out the potential of a charged defect's images, as Kumagai and Oba's point charges (Phys. Rev. B 89, 195205) in the crystal's calculated static permittivity. Bader charges are from critic2, with the smooth valence density summed in the whole density's basins, so they can differ from all-electron ones. The warm-ups start from neutral atoms' density, which in a charged cell draws a harmless warning from VASP's mixer (BRMIX).", "definitions": "A positive shift is to a higher binding energy. It's that between two peaks of one sample, with one Fermi level, in the limit of few defects. A defect that moves the Fermi level also moves all the peaks together, which isn't counted. A charged defect's own potential is counted, with no screening by free carriers or by a nearby defect of the other sign. The initial-state part is from the Kohn–Sham core level in the ground state, and the screening part is the rest, which is negative where the electrons screen the hole better than at the reference. The final state is the one that an SCF with a closed shell reached, and there are no satellites, widths or intensities. Few atoms lie beside a dilute defect, so a shift doesn't show that its peak could be seen. A small v is a vacancy.", "lab_check": "This method missed its lab check, whose mark was a mean miss of 25%. On 36 shifts of a host's atom with one or two known bonds changed, r²SCAN's mean miss was 0.63 eV, or 56% of the measured shifts' mean size (59% in HSE06 and 52% in PBEsol). Of the 34 that were measured at 0.3 eV or more, it gave 33 the right sign and 1 almost no shift, but it gave the smaller shift of Si–H in silicon the wrong sign. All are lines of O, C, Si, Ge or As, so no metal's line was checked, and none was measured at a lone defect in a bulk crystal. They are of the same bond at a surface, at an interface or in a film, where its strain, screening and charge differ. Our shift was too large in 13 of the 14 where our defect was charged (mostly O–H), and too small in 15 of the 22 where it was neutral. On 6 shifts between two forms of a guest, mostly in heavily doped or implanted samples, r²SCAN's mean miss was 2.55 eV (89%), with every sign right. Most of that miss is from two shifts in SiO₂ between forms of opposite charge, which it made about 2.5 times too large.", "known_error": "In our tests in r²SCAN, a cell about twice as large moved 35 shifts at 16 charged defects by a mean 0.02 eV (1.5% of their mean size) and at most 0.08, and 12 shifts at 6 neutral ones by a mean 0.04 eV (6%) and at most 0.15, at a deep defect in silicon. A cutoff of 600 eV with harder PAW files for the light elements moved 20 shifts by a mean 0.01 eV (0.7%). Like atoms' core levels in the perfect cells differ by up to 0.04 eV, and mostly by under 0.01, so a shift of under 0.1 eV means little. Searching 61 defects again, with three times the random moves, found a lower state at 7 of their 183 stable charges (4%).", "notes": ["In our test on one pair of gas molecules, the frozen core of this PAW file for Mg made the Mg 2p shift 13% larger than all-electron ΔSCF's in PySCF."], "lines": [{"line": "In 3d", "atom": "In1", "which": "the defect's own In", "neighbours_in_r²SCAN": "4 O at 2.06 to 2.07 Å", "Bader_charge_in_r²SCAN_e": 1.8, "against": "the line of In_Zn(+1) in the same crystal", "shift_eV": {"r²SCAN": 0.01, "HSE06": 0.0, "PBEsol": 0.01}, "agreement_between_methods": "The three methods agree that it's within 0.1 eV of zero. They span 0.01 eV.", "parts_in_r²SCAN_eV": {"initial_state": 0.0, "screening": 0.01}, "alignment_and_images_included_in_r²SCAN_eV": 0.01, "reference_sites_in_r²SCAN": [{"neighbours": "4 O at 2.06 to 2.07 Å", "Bader_charge_e": 1.8}]}, {"line": "Mg 2p", "atom": "Mg2", "which": "the defect's own Mg", "neighbours_in_r²SCAN": "4 O at 1.94 to 1.99 Å", "Bader_charge_in_r²SCAN_e": 1.66, "against": "the line of Mg_Zn(0) in the same crystal", "shift_eV": {"r²SCAN": 0.5, "HSE06": 0.53, "PBEsol": 0.48}, "agreement_between_methods": "The three methods agree on the sign. They span 0.05 eV, or 10% of their mean size.", "parts_in_r²SCAN_eV": {"initial_state": 0.51, "screening": -0.01}, "alignment_and_images_included_in_r²SCAN_eV": 0.48, "reference_sites_in_r²SCAN": [{"neighbours": "4 O at 1.95 to 1.96 Å", "Bader_charge_e": 1.66}]}, {"line": "O 1s", "atom": "O6", "which": "the O whose bonds the defect changes most, or one of several such, which is on or near a site of its own, 2.0 Å from the nearest part of the defect", "neighbours_in_r²SCAN": "1 Mg at 1.99 Å, 2 Zn at 2.01 Å and 1 In at 2.06 Å", "Bader_charge_in_r²SCAN_e": -1.34, "against": "the line of O in the perfect crystal", "shift_eV": {"r²SCAN": 0.77, "HSE06": 0.85, "PBEsol": 0.68}, "agreement_between_methods": "The three methods agree on the sign. They span 0.17 eV, or 22% of their mean size.", "parts_in_r²SCAN_eV": {"initial_state": 0.7, "screening": 0.07}, "alignment_and_images_included_in_r²SCAN_eV": 0.49, "reference_sites_in_r²SCAN": [{"neighbours": "4 Zn at 1.97 to 1.98 Å", "Bader_charge_e": -1.27}]}], "structure_in_r²SCAN": {"shape": "One In lies on a 4-fold site of Zn, with 4 O at 2.06 to 2.07 Å. One Mg lies on a 4-fold site of Zn, with 4 O at 1.94 to 1.99 Å. Those two atoms are 3.26 Å apart.", "largest_force_eV_per_Å": 0.02, "triplet_above_the_closed_shell_at_this_structure_and_k_point_eV": 2.01, "nearest_and_most_shifted_atoms": {"columns": "atom, x, y and z (Å from the defect's middle), Bader charge (e), and initial-state shift (eV; In 3d, Mg 2p, O 1s and Zn 2p) from its own site in the perfect crystal, or for one of the defect's own atoms from its reference", "rows": ["In1 0.000 0.956 1.322 +1.80 +0.00", "Mg2 0.000 -0.956 -1.322 +1.66 +0.51", "O3 -1.627 -1.854 -1.877 -1.36 +0.07", "O4 1.628 -1.854 -1.877 -1.36 +0.07", "O5 0.001 0.948 -1.803 -1.36 +0.32", "O6 0.001 -0.994 0.666 -1.34 +0.70", "O7 -1.695 1.938 0.697 -1.26 +0.85", "O8 1.695 1.939 0.697 -1.26 +0.86", "O9 0.001 0.957 3.390 -1.26 +0.86", "O10 0.001 -0.901 -4.434 -1.28 +0.32", "Zn11 1.636 -1.850 -3.859 +1.27 +0.27", "Zn12 -1.636 -1.851 -3.860 +1.27 +0.27", "Zn13 0.002 0.971 -3.825 +1.27 +0.42", "Zn14 -1.628 -3.729 -1.268 +1.27 +0.28", "Zn15 1.631 -3.728 -1.268 +1.27 +0.28", "Zn16 -3.245 -0.921 -1.259 +1.27 +0.33", "Zn17 -1.653 1.919 -1.324 +1.27 +0.51", "Zn18 1.654 1.919 -1.325 +1.27 +0.51", "Zn19 -1.656 -1.904 1.356 +1.27 +0.51", "Zn20 1.659 -1.903 1.356 +1.27 +0.51"]}, "references": {"In_Zn(+1)": "One In lies on a 4-fold site of Zn, with 4 O at 2.06 to 2.07 Å.", "Mg_Zn(0)": "One Mg lies on a 4-fold site of Zn, with 4 O at 1.95 to 1.96 Å."}, "primitive_cell_Å": ["3.2354 0.0000 0.0000", "-1.6177 2.8020 0.0000", "0.0000 0.0000 5.2115"], "supercell_matrix": [[2, 4, -1], [1, -3, -1], [-4, -3, -1]], "nearest_image_Å": 12.4}, "run_times": ["r²SCAN relaxation in VASP, with core levels and a triplet's single point, 3 runs (140 atoms): 430 to 707 s each on 16 vCPUs (AMD EPYC).", "r²SCAN relaxation of the perfect cell in VASP, with core levels (140 atoms): 606 s on 16 vCPUs (AMD EPYC).", "r²SCAN single point in VASP, and its Bader charges in critic2, 4 runs (140 atoms): 383 to 745 s each on 16 vCPUs (AMD EPYC, Intel Xeon).", "r²SCAN single points without a core hole and with each, in VASP, from a semilocal warm-up, 4 runs (140 atoms): 648 to 3,962 s each on 16 vCPUs (AMD EPYC).", "HSE06 single point without a core hole, in VASP, from a semilocal warm-up, 4 runs (140 atoms): 999 to 1,506 s each on 16 vCPUs (AMD EPYC, Intel Xeon).", "HSE06 single point with a core hole, in VASP, from a semilocal warm-up, 6 runs (140 atoms): 1,415 to 2,338 s each on 16 vCPUs (AMD EPYC, Intel Xeon).", "PBEsol single points without a core hole and with each, in VASP, from a semilocal warm-up, 4 runs (140 atoms): 322 to 1,419 s each on 16 vCPUs (AMD EPYC).", "PBEsol single point without a core hole, in VASP, from a semilocal warm-up (140 atoms): 241 s on 16 vCPUs (AMD EPYC)."]}